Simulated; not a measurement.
{"formula": "Zr3Fe4Si4", "space_group": "Immm", "property": "Bader charges", "method": {"name": "r²SCAN, with Bader's analysis of the density", "program": "our DFT code", "known_error": "In our tests on over 100 crystals, our DFT code's and VASP's mean charges of an element differed by 0.01 e in the median, and by about 0.3 e at most, in perchlorates, where our DFT code's match a calculation with all the electrons."}, "notes": ["Sites are numbered by element in the order of the structure's list, and are given only where an element's atoms differ by 0.05 e or more.", "A Bader charge is not an oxidation state: in a salt it's usually smaller, and in an alloy it also counts how the atoms share the space.", "Our own script averages the atoms' charges, and gives any maximum of the density on a bond between two like atoms of a non-metal or metalloid to those atoms.", "Electrons between the atoms, as in an electride, count as an atom's unless the density has a maximum there.", "The remaining notes are on the crystal's structure and ground state.", "r²SCAN puts the magnetic metals Cr, Fe and Co too low in energy beside many of their compounds, so one that has been made can seem unstable, most of all where that element is among its competing phases.", "r²SCAN can give a metal moments that are too large, or that the real one lacks, and can choose the wrong order."], "caution": "The crystal's structure or ground state is in some doubt; see the notes after the results.", "values": {"mean_charges_e": {"Zr": 1.55, "Fe": -0.23, "Si": -0.93}, "charges_of_unlike_sites_e": {"Zr1": 1.6, "Zr2": 1.53, "Si1": -1.15, "Si2": -0.72}, "mean_basin_volumes_Å3": {"Zr": 13.7, "Fe": 13.0, "Si": 17.3}}, "structure": {"cell": {"a": 3.907, "b": 6.494, "c": 12.787}, "sites": [["Zr", "2a", 0, 0, 0], ["Zr", "4j", 0.5, 0, 0.3739], ["Fe", "8l", 0, 0.3146, 0.3253], ["Si", "4h", 0, 0.1907, 0.5], ["Si", "4i", 0, 0, 0.2203]], "relaxed_in": "r²SCAN", "starting_structure": "a calculated one from the Alexandria database"}, "ground_state": {"method": "r²SCAN", "program": "our DFT code", "energy_above_hull_meV_per_atom": 19, "magnetic_order": "antiferromagnetic"}, "notes_on_the_results": {"notes": ["The remaining notes are on the crystal's structure and ground state.", "In its magnetic order, a distortion shifts atoms by up to 0.02 Å, which is averaged out in the structure that is given."]}, "run_times": {"this_property": ["Our DFT code, r²SCAN single point with Bader charges (22 atoms, 288 k-points, spin-polarised): 71 s on 16 vCPUs (AMD EPYC)."]}}